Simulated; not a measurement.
{"formula": "Yb2WO6", "space_group": "P2/c", "property": "band gap and magnetic moments under pressure", "method": {"name": "r²SCAN, from cells of slightly less and more volume with the shape and atoms relaxed, at 0 K", "program": "dft", "known_error": "In our tests of r²SCAN on nine mostly stiff crystals without moments, the gap's dE/d ln V was on average 1.0 eV from the measured one and its dE/dP 7 meV per GPa, though a soft crystal's error per GPa can be many times that, and those tests say nothing of a magnet's slopes."}, "notes": ["The values leave out spin–orbit coupling.", "The remaining notes are on the crystal's structure and ground state.", "r²SCAN binds trivalent Yb too weakly, by about 0.6 eV for each Yb atom beyond its usual error, and divalent YbCl₂ by 0.4, in our tests against measurement. It also puts Yb's filled 4f levels too high, which narrows the gap of a compound of divalent Yb or closes it.", "The ground state's band edges weren't searched for again with spin–orbit coupling, so its gap with that may be too wide. The ground state's two gaps alone don't show whether spin–orbit coupling has inverted the bands.", "Beside the open 4f shell of trivalent Ce, Eu or Yb, the gap in r²SCAN usually opens at the 4f levels, and was 4 to 8 times too narrow in our tests on five oxides.", "With spin–orbit coupling a gap in r²SCAN is usually too narrow, unless the bands are inverted, so it needn't be nearer the real one than the gap without.", "r²SCAN can choose the wrong magnetic order, or give one to a crystal that really has none."], "caution": "The crystal's structure or ground state is in some doubt; see the notes after the results.", "structure": {"cell": {"a": 7.527, "b": 5.268, "c": 11.254, "beta": 104.85}, "sites": [["Yb", "2e", 0, 0.1819, 0.25], ["Yb", "2f", 0.5, 0.2371, 0.25], ["Yb", "4g", 0.3019, 0.309, 0.9218], ["W", "4g", 0.2185, 0.2486, 0.6113], ["O", "4g", 0.0144, 0.1408, 0.8903], ["O", "4g", 0.132, 0.3526, 0.4495], ["O", "4g", 0.2121, 0.4856, 0.2292], ["O", "4g", 0.2827, 0.0338, 0.7711], ["O", "4g", 0.3548, 0.0196, 0.07], ["O", "4g", 0.4377, 0.4686, 0.6026]], "relaxed_in": "r²SCAN", "starting_structure": "a calculated one from the Materials Project"}, "values": {"gap_slope_with_pressure_meV_per_GPa": null, "gap_slope_with_log_volume_eV": null, "least_direct_gap_slope_with_log_volume_eV": null, "log_moment_slope_with_log_volume": null, "hydrostatic_bulk_modulus_GPa": null}, "ground_state": {"method": "r²SCAN", "program": "dft", "energy_above_hull_meV_per_atom": 0, "band_gap_eV": 0.52, "band_gap_with_spin_orbit_eV": 0.36, "magnetic_order": "ferromagnetic", "kind_of_order_is_decided_in_this_method": false}, "notes_on_the_results": {"notes": ["The moments end in another state, even with no strain, so the numbers that follow may be far off, and don't count as results. With 2% less and more volume (steps of 0.02 in ln V), and the shape and atoms relaxed, in the same magnetic order, the pressure changes by +3.52 and −3.21 GPa, which is a bulk modulus of 168 GPa. Each 1% of volume changes a by 0.37%, b by 0.29% and c by 0.30%, and the angles too. The r²SCAN gap changes by −15 meV when squeezed and by −117 meV when stretched. Those make no single slope. The squeezed side alone gives a dE/d ln V of 0.75 eV and the stretched side −5.85, and neither counts as a result. The least direct gap changes by −49 meV when squeezed and by −151 meV when stretched. Those make no single slope. The squeezed side alone gives a dE/d ln V of 2.44 eV and the stretched side −7.53, and neither counts as a result. The integral of the spin density's size, which is 0.22 μB per atom, changes by +3.61% when squeezed and by +3.64% when stretched, but some spins turn over, so no slope is given.", "The remaining notes are on the crystal's structure and ground state.", "Learned potentials relaxed some other structures of this formula and put them higher, and DFT didn't calculate them, so one may still be lower.", "The magnetic order is undecided, since the lowest states are too close to rank with confidence.", "The gap depends on the order: in r²SCAN and on the same k-points, another state, with opposed spins and no net moment, has a gap that is 0.06 eV wider."]}, "run_times": {"this_property": ["r²SCAN relaxation in a fixed cell, 6 runs (36 atoms, 96 k-points, spin-polarised): from 13 min (7 steps) to 34 min (8 steps) on 16 vCPUs, summing to 2.2 h.", "r²SCAN relaxation in a fixed cell (36 atoms, 96 k-points, spin-polarised, 5 steps): 37 min on 32 vCPUs (Intel Xeon).", "r²SCAN relaxation in a fixed cell, with its SCF unconverged (36 atoms, 96 k-points, spin-polarised): 4.5 min on 16 vCPUs (AMD EPYC).", "r²SCAN single point with band energies, 3 runs (36 atoms, 96 k-points, bands at 54 k-points, spin-polarised): 58 s to 2.6 min each on 16 vCPUs, summing to 5.1 min.", "Together these used 57 vCPU-hours."]}}